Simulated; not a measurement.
{"formula": "SrCaSe2", "space_group": "R-3m", "property": "surface energy and band edges", "of": {"face": "(2 1 -3 4)", "termination": "SrCaSe2, with SrCaSe2 at 1.36 Å beneath it as cut"}, "method": {"name": "r²SCAN+rVV10 on a slab, with HSE06 for the band edges that are marked so", "program": "dft", "known_error": "In our tests on ten faces, ionisation energies were on average 0.4 eV off in HSE06 and 0.8 in r²SCAN, and up to 1.1 and 1.7 too low (MgO), and seven faces' affinities 0.3 and 0.4 eV off on average, and up to 0.9 and 1.2; the surface energy is untested."}, "notes": ["The cut breaks 7.3 Ca–Se (2.99 Å) and 7.3 Sr–Se (3.09 Å) bonds per nm², for the two new faces together.", "The slab is bare and stoichiometric. A learned potential (PET-OMat) chose its cut and starting positions, from which r²SCAN+rVV10 relaxed it, with its middle held. A reconstruction may have been missed.", "The remaining notes are on the crystal's structure and ground state.", "The gap in r²SCAN+rVV10 is typically 20 to 30% too narrow, by our tests."], "structure": {"cell": {"a": 4.295, "c": 21.062}, "sites": [["Sr", "3a", 0, 0, 0], ["Ca", "3b", 0, 0, 0.5], ["Se", "6c", 0, 0, 0.2456]], "relaxed_in": "r²SCAN+rVV10", "starting_structure": "a calculated one from the Alexandria database", "slab": {"atoms": 48, "thickness_A": 16.3, "surface_cell": {"a": 7.45, "b": 11.36, "gamma": 77.4}}}, "values": {"surface_energy_J_per_m2": 0.79, "ionisation_energy_eV": 4.84, "electron_affinity_eV": 2.34, "ionisation_energy_hse06_eV": 5.1, "electron_affinity_hse06_eV": 2.12, "gap_at_face_eV": 2.5, "tensile_surface_stress_averaged_over_directions_N_per_m": 0.5, "outer_atoms_move_out_from_slab_middle_A": {"Se": 0.03, "Sr": -0.04, "Ca": -0.24}}, "ground_state": {"method": "r²SCAN+rVV10", "program": "dft", "energy_above_hull_meV_per_atom": 10, "magnetic_order": "none"}, "run_times": {"this_property": ["The learned potential PET-OMat, first guess at the structure, which DFT may not use (4 atoms): 12 s on 4 vCPUs (AMD EPYC).", "The learned potential PET-OMat, screening and relaxations of candidate slabs, 3 runs (at most 128 atoms): from 22 s (1 face) to 81 s (13 faces) on 16 vCPUs, summing to 2.2 min.", "r²SCAN+rVV10 relaxation in a fixed cell, 8 runs (cell with vacuum): from 16 s (28 atoms, 8 k-points, 2 steps) to 92 s (56 atoms, 4 k-points, 4 steps) on 16 vCPUs, summing to 6.5 min.", "r²SCAN+rVV10 single point, 5 runs: from 8 s (4 atoms, 120 k-points) to 31 s (20 atoms, 15 k-points, cell with vacuum) on 4 vCPUs (AMD EPYC), summing to 78 s.", "r²SCAN+rVV10 single point, 10 runs (cell with vacuum): from 12 s (32 atoms, 4 k-points) to 69 s (80 atoms, 6 k-points) on 16 vCPUs (AMD EPYC), summing to 5.5 min.", "r²SCAN+rVV10 single point with band energies, 4 runs (cell with vacuum): from 31 s (28 atoms, 15 k-points, bands at 26 k-points) to 3.5 min (80 atoms, 6 k-points, bands at 17 k-points) on 16 vCPUs (AMD EPYC), summing to 8.0 min.", "r²SCAN+rVV10 single point with band energies, 2 runs (4 atoms, bands at 1 k-point): 6 s (108 k-points) and 6 s (64 k-points) on 4 vCPUs (AMD EPYC).", "HSE06 single point (4 atoms, 108 k-points): 9 s on 16 vCPUs (AMD EPYC).", "HSE06 single point, 4 runs (cell with vacuum): from 27 s (20 atoms, 6 k-points) to 3.4 min (56 atoms, 4 k-points) on 16 vCPUs, summing to 8.4 min.", "Together these used 8.3 vCPU-hours.", "These runs were for 4 cuts of its faces together."]}}